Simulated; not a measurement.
{"formula": "YBiSe3", "space_group": "P2_1/m", "property": "self-trapping of a carrier as a small polaron", "of": {"carrier": "electron"}, "method": {"name": "r²SCAN+rVV10 supercell at one k-point, searched from several distortions in PBEsol, with the carrier's self-interaction avoided by taking its energy from an orbital of the distorted, neutral cell and its forces from a run with a twentieth of it, and corrected for the cell's size", "program": "VASP 6.6.1, with our DFT code for the permittivities, and pydefect 0.10.1 for the correction", "known_error": "In 34 cases in oxides and halides, of which only three were free holes, it agreed with measurement on whether a carrier traps itself."}, "notes": ["A starting distortion around a single atom was calculated for Bi and Y, and for no other element.", "Only a few of the crystal's bonds and sites were distorted, so a trap elsewhere isn't ruled out.", "The values leave out spin–orbit coupling.", "The remaining notes are on the crystal's structure and ground state.", "Without spin–orbit coupling, the gap in r²SCAN+rVV10 of a compound of Pb, Bi or Po can be far wider than the real one, as it is in PbTe and Bi₂Te₃.", "With spin–orbit coupling a gap in r²SCAN+rVV10 is usually too narrow, so it needn't be nearer the real one than the gap without."], "values": {"trapping_energy_eV": 0.0}, "structure": {"cell": {"a": 7.117, "b": 4.118, "c": 10.389, "beta": 100.81}, "sites": [["Y", "2e", 0.235, 0.25, 0.4784], ["Bi", "2e", 0.3505, 0.25, 0.8555], ["Se", "2e", 0.5559, 0.25, 0.3531], ["Se", "2e", 0.748, 0.25, -0.0154], ["Se", "2e", 0.9761, 0.25, 0.6638]], "relaxed_in": "r²SCAN+rVV10", "starting_structure": "a calculated one from the Alexandria database"}, "ground_state": {"method": "r²SCAN+rVV10", "program": "our DFT code", "energy_above_hull_meV_per_atom": 36, "magnetic_order": "none"}, "notes_on_the_results": {"notes": ["The supercell has 50 atoms, and its images lie 10.9 Å apart. In that cell, at one mean-value k-point, away from Γ, VASP relaxed four starting distortions with PBEsol, in which none bound the electron, and then the likeliest of them with r²SCAN+rVV10. In r²SCAN+rVV10, at that k-point, the undistorted cell's lowest empty orbital is 43% on Y, 35% on Bi and 22% on Se, counting only what lies within spheres about the atoms, which would miss much of it if it is s-like.", "No self-trapped electron was found. Held on a single Bi (one with 6 Se neighbours), it costs 0.27 eV more than a free electron at the conduction-band bottom, and is on the verge of spreading out. So the trapping energy is given as 0. A large polaron, wider than the cell, isn't ruled out."]}, "run_times": {"this_property": ["Our DFT code, r²SCAN single point, 2 runs (10 atoms): 10 s (36 k-points) and 18 s (144 k-points) on 4 vCPUs (AMD EPYC).", "Our DFT code, r²SCAN single point with band energies (10 atoms, 36 k-points, bands at 89 k-points): 8 s on 16 vCPUs (AMD EPYC).", "Our DFT code, r²SCAN single point with band energies, 2 runs (10 atoms, 36 k-points): 14 s (bands at 19 k-points) and 16 s (bands at 41 k-points) on 4 vCPUs (AMD EPYC).", "Our DFT code, r²SCAN DFPT Γ-point phonons, permittivity and Born charges with their ground state (10 atoms, 48 k-points, further k-points of its own for the field's response): 1.7 min on 16 vCPUs (AMD EPYC).", "pydefect, finite-size charge corrections: 6 s on 4 vCPUs (AMD EPYC)."]}}